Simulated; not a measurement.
{"formula": "Ti3Ta3Ir2", "space_group": "R32", "property": "relaxed structure and formation energy", "method": {"name": "r²SCAN", "program": "our DFT code", "known_error": "On alloys and other crystals with few anions or none in our tests, it missed measured formation enthalpies by 0.05 eV per atom and volumes by 1.5% on average. Its competing phases and elements may have used one too. Put on one zero, their energies agreed within 0.13 meV per atom in nine of ten, but about one magnetic run in fifty ended in another state."}, "notes": ["A learned potential took the relaxation's first steps, and DFT finished it. No distortion of lower symmetry was looked for, except any that an order of spins or orbitals brings, so the crystal may be unstable against one.", "The values with spin–orbit coupling rest on a further run, with no atom moved. All the others leave it out. In our tests on six compounds, our DFT code and VASP differed by 0.01 eV per atom on average in the coupling's effect on the formation energy.", "The hull is built from a list of measured and predicted phases of these elements, in the same method. Most of those were relaxed by a learned potential and then loosely by DFT, which in a few left the potential's cell as it was.", "In our tests the cohesive energies of 22 transition metals missed by 0.4 eV per atom on average, and a compound carries its elements' errors in proportion.", "The states at the Fermi level are averaged over about 0.1 eV.", "The formation energy is relative to ω-Ti (lower in r²SCAN than its usual form), bcc Ta and fcc Ir.", "Our list of phases has no other structure of this formula, so none was compared."], "structure": {"cell": {"a": 7.146, "c": 8.788}, "sites": [["Ti", "9d", 0.2471, 0, 0], ["Ta", "9e", 0.7464, 0, 0.5], ["Ir", "6c", 0, 0, 0.2528]], "relaxed_in": "r²SCAN", "before_relaxation": {"source": "a calculated one from the Open Quantum Materials Database", "space_group": "R32", "cell": {"a": 7.172, "c": 8.815}, "sites": [["Ti", "9d", 0.2471, 0, 0], ["Ta", "9e", 0.7466, 0, 0.5], ["Ir", "6c", 0, 0, 0.2525]]}}, "values": {"formation_energy_eV_per_atom": -0.595, "energy_above_hull_meV_per_atom": 0, "cohesive_energy_eV_per_atom": 7.12, "band_gap_eV": 0.0, "states_at_fermi_level_per_eV_per_atom": 0.61, "unenhanced_sommerfeld_coefficient_mJ_per_K2_per_mol_of_atoms": 1.43, "density_g_per_cm3": 13.73, "volume_Å3_per_atom": 16.19, "magnetic_order": "none", "formation_energy_with_spin_orbit_eV_per_atom": -0.614, "band_gap_with_spin_orbit_eV": 0.0, "states_at_fermi_level_with_spin_orbit_per_eV_per_atom": 0.62, "dimensions_of_bonding": 3, "is_polar": false, "nearest_neighbours_Å": {"Ti–Ta": 2.53, "Ta–Ir": 2.82}, "neighbours": {"Ti": "6 Ta (2 at 2.53, 2 at 3.07 and 2 at 3.12 Å), 4 Ir (2 at 2.83 and 2 at 2.84 Å) and 4 Ti (2 at 3.06 and 2 at 3.12 Å)", "Ta": "6 Ti (2 at 2.53, 2 at 3.07 and 2 at 3.12 Å), 4 Ir (2 at 2.82 and 2 at 2.83 Å) and 4 Ta (2 at 3.09 and 2 at 3.14 Å)", "Ir": "6 Ta (3 at 2.82 and 3 at 2.83 Å) and 6 Ti (3 at 2.83 and 3 at 2.84 Å) [icosahedron]"}, "lowest_mixture_of_other_formulas": [{"formula": "TiTa2Ir", "space_group": "Ama2", "share_of_atoms": 0.5, "formation_energy_eV_per_atom": -0.584, "structure_is_from": "OQMD"}, {"formula": "Ti2TaIr", "space_group": "Ama2", "share_of_atoms": 0.5, "formation_energy_eV_per_atom": -0.602, "structure_is_from": "OQMD"}], "energy_above_that_mixture_meV_per_atom": -2}, "notes_on_the_results": {"notes": ["The relaxed crystal is itself among the listed phases, one from OQMD.", "No lower state came from starting with parallel or opposed spins."]}, "run_times": {"relaxation_and_ground_state": ["The learned potential PET-MAD, first guess at the structure, which DFT may not use (8 atoms): 10 s on 4 vCPUs (AMD EPYC).", "Our DFT code, r²SCAN single point, 8 runs: from 12 s (8 atoms, 256 k-points, light settings) to 39 s (16 atoms, 128 k-points, spin-polarised, light settings) on 4 vCPUs (AMD EPYC), summing to 3.2 min.", "Our DFT code, r²SCAN single point, 3 runs (16 atoms, 128 k-points, spin-polarised, light settings): 22 to 31 s each on 16 vCPUs (AMD EPYC), summing to 82 s.", "Our DFT code, r²SCAN relaxation (8 atoms, 320 k-points, 5 steps): 27 s on 4 vCPUs (AMD EPYC).", "Our DFT code, r²SCAN single point with band energies (8 atoms, 500 k-points, bands at 182 k-points): 13 s on 16 vCPUs (AMD EPYC).", "Our DFT code, r²SCAN single point with density of states (8 atoms, 128 k-points, 1,024-point k-mesh for the density of states): 23 s on 4 vCPUs (AMD EPYC).", "Our DFT code, r²SCAN+SOC single point with density of states (8 atoms, 128 k-points, 1,024-point k-mesh for the density of states): 28 s on 16 vCPUs (AMD EPYC).", "Together these used 49 vCPU-minutes."]}}